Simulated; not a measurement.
{"formula": "NaYbSiO4", "space_group": "Pnma", "property": "lattice thermal conductivity", "of": {"temperature_K": 600}, "method": {"name": "the phonons' Boltzmann equation with three-phonon, four-phonon and isotope scattering but none by spins, and wave-like tunnelling between branches, on forces from r²SCAN", "program": "The DFT code, phono3py 4.13 and FourPhonon 1.3, with our own scripts for the force constants", "known_error": "In our test of r²SCAN near 300 K on 44 crystals that are bonded in three dimensions, it lay typically 13% above single crystals' measured values and 50% above polycrystals', and one in ten was off by a factor of 2. None of those was a metal or a magnet, or held hydrogen."}, "notes": ["The crystal is taken as perfectly ordered, and any mixing of its elements on one kind of site, as in a solid solution, would usually lower the conductivity, and greatly if their masses differ widely.", "The conductivity is a mean over directions, for the perfect lattice as it is at 0 K, whether or not that survives to this temperature.", "The force constants were fitted to the forces in 50 randomly displaced supercells, with Born charges found by perturbation theory with PBEsol+U, on the crystal as relaxed in that, with a U of 5.4 eV on Yb.", "The forces are those of the ferromagnetic state that was calculated, at 0 K. Heat that the spins carry is left out, and so is their scattering of phonons. That scattering would lower the lattice's part, above all where the spins are disordered. In our test at 300 K, MnF₂, MnO and MnTe, and NiO and Fe₂O₃ with a U, came out at 0.7 to 1.4 times their measured conductivities, but Cr₂O₃ at 3.4 times.", "The strongest bonds set the cubic forces' share, which says little of a loosely held atom.", "The carriers' medians are weighted by the heat that each mode carries, and that of the free path needn't be the product of the other two. These medians follow whichever modes still carry the heat, so more scattering can raise them.", "Branches are counted from the lowest at each wavevector.", "The phonons' mesh has 189 wavevectors, and a listed mode's share of the heat is that of all its equivalent wavevectors together. The modes nearest Γ also stand for the longer waves that the mesh misses, so their shares, and those of the lowest frequencies, depend on the mesh.", "Tunnelling between branches is in the conductivity, and is left out of the shares of the heat and of the medians.", "An element's sites are numbered in the order in which the structure lists them.", "The heat capacity and the diffusivity too are the vibrations' alone.", "Wavevectors q are in the reciprocal axes of the conventional cell.", "The values leave out spin–orbit coupling.", "The remaining notes are on the crystal's structure and ground state.", "r²SCAN binds trivalent Yb too weakly, by about 0.6 eV for each Yb atom beyond its usual error, and divalent YbCl₂ by 0.4, in our tests against measurement. It also puts Yb's filled 4f levels too high, which narrows the gap of a compound of divalent Yb or closes it.", "Beside the open 4f shell of trivalent Ce, Eu or Yb, the gap in r²SCAN usually opens at the 4f levels, and was 4 to 8 times too narrow in our tests on five oxides.", "With spin–orbit coupling a gap in r²SCAN is usually too narrow, so it needn't be nearer the real one than the gap without.", "r²SCAN can choose the wrong magnetic order, or give one to a crystal that really has none."], "caution": "Some of these results are doubtful; see the notes after them.", "structure": {"cell": {"a": 11.03, "b": 6.342, "c": 5.085}, "sites": [["Na", "4a", 0, 0, 0], ["Yb", "4c", 0.2206, 0.25, 0.4992], ["Si", "4c", 0.4006, 0.25, 0.9401], ["O", "4c", 0.0395, 0.25, 0.6655], ["O", "4c", 0.3877, 0.25, 0.2554], ["O", "8d", 0.1714, 0.5501, 0.2984]], "relaxed_in": "r²SCAN", "starting_structure": "a calculated one from the Materials Project"}, "values": {"conductivity_W_per_m_K": 2.7, "conductivity_by_axis_W_per_m_K": {"a": 2.4, "b": 3.2, "c": 2.6}, "isotopically_pure_conductivity_W_per_m_K": 2.7, "conductivity_in_100_nm_grains_W_per_m_K": 2.2, "conductivity_by_axis_within_one_100_nm_grain_W_per_m_K": {"a": 1.9, "b": 2.6, "c": 2.1}, "frequency_below_which_heat_is_carried_in_100_nm_grains_cm-1": {"50%": 69, "90%": 220}, "percent_of_heat_by_the_lowest_three_branches_in_100_nm_grains": 59, "lattice_thermal_diffusivity_mm2_per_s": 0.93, "isochoric_heat_capacity_MJ_per_m3_K": 2.94, "heat_carriers": {"median_free_path_nm": 17, "median_speed_km_per_s": 2.8, "median_lifetime_ps": 6.2, "percent_of_heat_capacity_that_carries_half_the_heat": 0.71}, "frequency_below_which_heat_is_carried_cm-1": {"50%": 58, "90%": 173}, "percent_of_heat_by_frequency_cm-1": {"0 to 50": 41, "50 to 100": 38, "100 to 150": 9, "150 to 200": 3, "200 to 250": 2, "250 to 300": 1, "300 to 350": 0, "350 to 400": 0, "400 to 450": 0, "over 450": 5}, "percent_of_heat_by_branch": {"1": 29, "2": 25, "3": 13, "4": 5, "5": 6, "6": 1, "7 to 84": 21}, "modes_that_carry_the_most_heat": [{"branch": 1, "at": "q = (0, 1/7, 1/9)", "equivalent_wavevectors": 4, "frequency_cm-1": 32, "speed_km_per_s": 3.0, "lifetime_ps": 35, "percent_of_heat": 4.6}, {"branch": 2, "at": "q = (1/3, 0, 1/9)", "equivalent_wavevectors": 4, "frequency_cm-1": 39, "speed_km_per_s": 3.0, "lifetime_ps": 21, "percent_of_heat": 3.6}, {"branch": 3, "at": "q = (0, 1/7, 0)", "equivalent_wavevectors": 2, "frequency_cm-1": 41, "speed_km_per_s": 5.3, "lifetime_ps": 15, "percent_of_heat": 3.5}, {"branch": 2, "at": "q = (0, 1/7, 0)", "equivalent_wavevectors": 2, "frequency_cm-1": 24, "speed_km_per_s": 3.2, "lifetime_ps": 40, "percent_of_heat": 3.4}, {"branch": 3, "at": "q = (0, 0, 1/9)", "equivalent_wavevectors": 2, "frequency_cm-1": 42, "speed_km_per_s": 5.5, "lifetime_ps": 14, "percent_of_heat": 3.3}, {"branch": 1, "at": "q = (1/3, 1/7, 0)", "equivalent_wavevectors": 4, "frequency_cm-1": 38, "speed_km_per_s": 3.0, "lifetime_ps": 19, "percent_of_heat": 3.2}, {"branch": 1, "at": "q = (1/3, 1/7, 1/9)", "equivalent_wavevectors": 8, "frequency_cm-1": 44, "speed_km_per_s": 2.9, "lifetime_ps": 10, "percent_of_heat": 2.8}, {"branch": 1, "at": "q = (1/3, 0, 0)", "equivalent_wavevectors": 2, "frequency_cm-1": 32, "speed_km_per_s": 3.0, "lifetime_ps": 23, "percent_of_heat": 2.6}], "heat_capacity_weighted_anharmonic_linewidth_percent_of_frequency": 3.7, "cubic_forces_at_classical_thermal_displacements_percent_of_harmonic": 21, "four_phonon_percent_of_heat_carrying_phonons_scattering": 10, "tunnelling_percent_of_conductivity": 14}, "ground_state": {"method": "r²SCAN", "program": "dft", "energy_above_hull_meV_per_atom": 0, "magnetic_order": "ferromagnetic", "kind_of_order_is_decided_in_this_method": false}, "notes_on_the_results": {"notes": ["The conductivity would be 11% higher without four-phonon scattering, and unchanged in the relaxation-time approximation.", "Our own correction for the longest sound waves, which phono3py's mesh samples poorly, gives 14% of the conductivity.", "The grains' walls are taken to scatter every phonon. The conductivity in grains includes 0.39 W/(m K) of tunnelling, which was calculated again with the walls' scattering added to the modes' widths. The values by axis within one grain include tunnelling.", "Tunnelling isn't calculated again for the mean values without four-phonon scattering and with one isotope of each element, but is held at 0.39 W/(m K).", "By the fitted force constants, the lowest optical mode at Γ is 71 cm⁻¹, moving the atoms mostly along b, with 86% of its kinetic energy on Yb; and the lowest mode of the waves that double the cell, at q = (1/2, 0, 0), is 47 cm⁻¹, moving the atoms mostly along b, with 68% of its kinetic energy on Yb and 18% on O (10% on O3). A mode can be low because its atoms are heavy, so these shares needn't show which atom is held most loosely.", "The fitted force constants give no imaginary phonon.", "Its stability wasn't tested further by a spectrum from frozen waves.", "The remaining notes are on the crystal's structure and ground state.", "Learned potentials relaxed some other structures of this formula and put them higher, and DFT didn't calculate them, so one may still be lower.", "The magnetic order is undecided, since the lowest states are too close to rank with confidence.", "The gap depends on the order: in r²SCAN and on the same k-points, another state, with opposed spins and no net moment, has a gap that is 0.15 eV wider."]}, "run_times": {"this_property": ["Drawing of randomly displaced supercells: 3 s on 4 vCPUs (AMD EPYC).", "r²SCAN single point, 54 runs (spin-polarised): from 51 s (84 atoms, 2×2×2 k-mesh) to 5.0 min (140 atoms, 6 k-points) on 16 vCPUs (AMD EPYC), summing to 2.4 h.", "PBEsol+U single point, 2 runs (28 atoms, 24 k-points, spin-polarised): 58 to 89 s each on 4 vCPUs (AMD EPYC).", "PBEsol+U single point (28 atoms, 120 k-points, spin-polarised): 38 s on 16 vCPUs (AMD EPYC).", "PBEsol+U search for the lowest filling of the orbitals (28 atoms, 8 k-points, spin-polarised, light settings): 15 min on 4 vCPUs (AMD EPYC).", "PBEsol+U relaxation (28 atoms, 24 k-points, spin-polarised, 6 steps): 99 s on 16 vCPUs (AMD EPYC).", "PBEsol+U single point with band energies, 3 runs (28 atoms, 120 k-points, spin-polarised): from 30 s (bands at 21 k-points) to 44 s (bands at 67 k-points) on 16 vCPUs (AMD EPYC), summing to 1.8 min.", "PBEsol+U DFPT permittivity and Born charges with their ground state (28 atoms, 48 k-points, spin-polarised): 9.9 min on 16 vCPUs (AMD EPYC).", "phono3py and FourPhonon, phonon Boltzmann transport with three-phonon scattering and randomly sampled four-phonon processes, after a fit of force constants to given forces (28 atoms, 189 three-phonon q-points): 5.6 min on 16 vCPUs (AMD EPYC).", "Together these used 45 vCPU-hours."]}}